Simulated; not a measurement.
{"formula": "C7H12Cl6N6O6", "space_group": "C2", "property": "spin–orbit splittings at the band edges", "method": {"name": "r²SCAN with spin–orbit coupling", "program": "dft", "known_error": "In our tests on 11 semiconductors with no atom heavier than tellurium, r²SCAN's split-off energies were typically 5% under the measured ones (in Carrier and Wei, arXiv:cond-mat/0403409), while its gaps are usually too narrow, and its spin splittings have had only one test against measurement (Sakano et al., arXiv:1205.3005)."}, "notes": ["The bands, and so the gap, were made self-consistent with spin–orbit coupling, with no atom moved.", "Coordinates of k are in the reciprocal axes of the conventional cell.", "The remaining notes are on the crystal's structure and ground state.", "In a crystal of molecules, the gap in r²SCAN+rVV10 was typically 35 to 45% narrower than by G₀W₀ in our tests."], "structure": {"cell": {"a": 17.135, "b": 8.488, "c": 5.929, "beta": 98.25}, "sites": [["C", "2a", 0, 0, 0], ["C", "4c", 0.0376, 0.7566, 0.1745], ["C", "4c", 0.114, 0.2434, 0.5136], ["C", "4c", 0.1659, 0.327, 0.7195], ["H", "4c", 0.0299, 0.2167, 0.1346], ["H", "4c", 0.0669, 0.9838, 0.3145], ["H", "4c", 0.0749, 0.5607, 0.3477], ["H", "4c", 0.101, 0.7373, 0.4957], ["H", "4c", 0.1376, 0.9428, 0.7202], ["H", "4c", 0.1806, 0.8009, 0.8484], ["O", "4c", 0.0816, 0.3322, 0.363], ["O", "4c", 0.1103, 0.0962, 0.5217], ["O", "4c", 0.1305, 0.8342, 0.7671], ["N", "2a", 0, 0.154, 0], ["N", "2a", 0, 0.6765, 0], ["N", "4c", 0.0379, 0.9184, 0.1776], ["N", "4c", 0.0759, 0.681, 0.3498], ["Cl", "4c", 0.1061, 0.4622, 0.843], ["Cl", "4c", 0.207, 0.1889, 0.9322], ["Cl", "4c", 0.2442, 0.4286, 0.6124]], "relaxed_in": "r²SCAN+rVV10", "starting_structure": "a measured one from the Crystallography Open Database"}, "values": {"r²SCAN_gap_without_the_coupling_eV": 4.37, "r²SCAN_gap_with_the_coupling_eV": 4.37, "valence_top_at": "near k = (0.11, 0.56, 0)", "conduction_bottom_at": "near k = (0.08, 0, 0.23)", "valence_spin_splitting_meV": 0, "valence_spin_splitting_coefficient_α_eV_Å": "under 0.05", "conduction_spin_splitting_meV": 2}, "ground_state": {"method": "r²SCAN+rVV10", "program": "dft", "energy_above_hull_meV_per_atom": 134, "magnetic_order": "none"}, "notes_on_the_results": {"notes": ["Without the coupling, neither edge is a threefold level that lies clear of the other bands, so no split-off energy is given.", "Spins at the valence edge: the band's two branches lie within 1 meV of each other. Near the zone-boundary point k = (0.5, 0.5, 0) they have no splitting that is linear in k, or one with a coefficient under 0.05 eV Å.", "Spins at the conduction edge: the band's two branches lie 2.0 meV apart. The edge is a valley away from the k-points at which time reversal makes them meet, so it has no linear coefficient.", "The remaining notes are on the crystal's structure and ground state.", "Its volume ends 6% smaller than in the measured structure from which it began. The calculation leaves out thermal and zero-point expansion."]}, "run_times": {"this_property": ["r²SCAN single point (37 atoms, 24 k-points): 30 s on 4 vCPUs (Intel Xeon).", "r²SCAN single point (37 atoms, 120 k-points): 19 s on 16 vCPUs (AMD EPYC).", "r²SCAN single point with band energies, 3 runs (37 atoms, 24 k-points): from 10 s (bands at 10 k-points) to 25 s (bands at 80 k-points) on 16 vCPUs (AMD EPYC), summing to 50 s.", "r²SCAN+SOC single point with band energies (37 atoms, 24 k-points, with a search for the band edges over many further k-points): 1.9 min on 16 vCPUs (AMD EPYC).", "Together these used 51 vCPU-minutes."]}}